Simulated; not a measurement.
{"molecule": "SeHEt", "what": "The cross section and rate for the ionisation of ethylhydridoselenium by electrons, with its polarisability, in the gas", "formula": "C2H6Se", "ligands": {"Et": "ethyl"}, "about": "Each species is calculated as one molecule in vacuum, in its lowest form found. Molecules are chosen to fill series, and some have never been made.", "series": ["The ions of MHEt, in the gas", "The ions of SeEtX, in the gas", "The ions of SeHX, in the gas", "The ions of SeH₂₋ₙEtₙ, in the gas"], "method": {"structure": "The lowest form found of the neutral, a singlet, from starts that the learned potential OrbMol-v2 proposed. It was relaxed in ωB97X-D3(BJ), in PySCF.", "cross_section": "The binary-encounter-Bethe (BEB) model of Kim and Rudd (Phys. Rev. A 50, 3954), a formula with no fitted constant, on the binding and kinetic energies of Hartree–Fock orbitals from PySCF 2.15.1. Those are in def2-TZVP. The level with the largest share (95%) of the orbital that ωB97X-D3(BJ)'s ion lacks is moved to ωB97M-V's vertical ionisation energy, as is any that lies above that, and the others keep Hartree–Fock's energies, which are often too deep. The rates depend strongly on those levels, so they're rougher than the peak. It's the total over all the ions that a collision gives, but leaves out excitation followed by autoionisation. Orbitals of like energies are listed together. Atoms beyond Ne have that basis uncontracted, and SBKJC core potentials, after Huo and Kim (Chem. Phys. Lett. 319, 576). Ionisation from those cores is left out.", "on_G₀W₀'s_levels": "The same sum, on ωB97X-D3(BJ)'s orbitals in that basis, with their binding energies from PySCF's G₀W₀ (density-fitted, by analytic continuation), and with no level moved. Each estimates a band of the photoelectron spectrum, without spin–orbit coupling, though beyond about 20 eV a real band often breaks up into satellites. Levels that DFT puts deeper than 40 eV only keep DFT's energies, and are marked so. A level's make-up is Löwdin's, in the free atoms' orbitals.", "dipole_and_polarisability": "ωB97M-V without its VV10 term, in PySCF, with all electrons in x2c-TZVPPall and diffuse functions. The polarisability is the electronic part alone, from the dipole in small static fields."}, "checks_against_measurements": ["On 13 measured peak cross sections of main-group molecules (etchants, CO2 and halides of Si, Ga, Ge and Sn), BEB on Hartree–Fock's levels is off by a mean of 1.54 Å² (20.6%), and it misses the limits that were set beforehand (20% in values, 50% in their differences, and 85% of those with the right sign). Its mean signed error is -9.8%, and its largest is 3.71 Å². Its differences between related molecules are 38% off, and 10 of the 11 that are clearly not zero have the right sign. On those 13, BEB on G₀W₀'s levels is off by 22.7%, and misses the limits too. On 7 more (alcohols, oxides of nitrogen and C2H2), which are too few to judge, the two are off by 12.5% and 20.6%, or 16.1% and 19.5% with a rough value for SiMe4.", "The rates, and the cross sections away from the peak, aren't checked.", "On 240 measured photoelectron bands up to 20 eV, of 50 small closed-shell molecules with no metal (matched in order), G₀W₀ is off by a mean of 0.24 eV (1.6%) and at most 1.0 eV, which passes the limit of 3% that was set beforehand. On 58 measured first bands of closed shells, many with heavy atoms, G₀W₀ is off by a mean of 0.15 eV (1.3%) and at most 0.5 eV, which passes the limit of 3% that was set beforehand. Radicals' aren't checked.", "On 16 measured polarisabilities (of hydrides, halides, three metallocenes and OsO4), ωB97M-V is off by a mean of 0.31 Å³ (3.6%), which passes the limit of 6% that was set beforehand, as do its trends. It had no case like this one, so this counts as unchecked."], "vertical_ionisation_energy_eV": {"ωB97M-V": 8.8, "PBE0-D3(BJ)": 8.74, "r²SCAN-D4": 8.73, "B2GP-PLYP-D3(BJ)": 8.78, "CCSD(T)": 8.88}, "Hartree–Fock_orbitals_[binding_eV,kinetic_eV,electrons]": [[9.0, 16.6, 2, "moved to the ionisation energy"], [11.5, 22.5, 2], [13.2, 23.1, 2], [14.1, 26.6, 2], [14.8, 29.5, 2], [16.0, 25.3, 2], [17.2, 23.6, 2], [22.2, 28.1, 2], [25.1, 21.9, 2], [28.7, 30.6, 2], [305.9, 435.9, 4]], "BEB_cross_section_Å²": {"10 eV": 0.313, "12 eV": 0.873, "15 eV": 2.04, "20 eV": 4.39, "30 eV": 7.55, "50 eV": 9.9, "70 eV": 10.2, "100 eV": 9.66, "200 eV": 7.36, "500 eV": 4.19, "1000 eV": 2.5}, "its_peak": {"eV": 66, "Å²": 10.2}, "BEB_rate_coefficient_for_Maxwellian_electrons_m³_per_s": {"kT = 2 eV": {"value": 4.5e-16, "with_the_methods'_highest_and_lowest_ionisation_energies": [4.3e-16, 4.6e-16]}, "kT = 3 eV": {"value": 3e-15, "with_the_methods'_highest_and_lowest_ionisation_energies": [2.9e-15, 3.1e-15]}, "kT = 5 eV": {"value": 1.7e-14, "with_the_methods'_highest_and_lowest_ionisation_energies": [1.6e-14, 1.7e-14]}, "kT = 10 eV": {"value": 7.9e-14, "with_the_methods'_highest_and_lowest_ionisation_energies": [7.8e-14, 7.9e-14]}}, "on_G₀W₀'s_levels": {"G₀W₀_levels_[binding_eV,kinetic_eV,electrons,make-up]": [[8.8, 17.1, 2, "95% Se 4p"], [11.3, 23.4, 2, "52% Se 4p, 27% C 2p"], [12.7, 25.6, 2, "43% H 1s, 35% C 2p"], [13.4, 26.3, 2, "45% C 2p, 37% H 1s"], [13.9, 28.8, 2, "62% C 2p, 21% H 1s"], [15.1, 25.5, 2, "60% C 2p, 27% H 1s"], [16.1, 23.7, 2, "62% C 2p, 29% H 1s"], [20.1, 30.6, 2, "34% H 1s, 29% C 2s"], [22.3, 22.6, 2, "42% Se 4s, 21% H 1s"], [25.0, 29.2, 2, "50% C 2s, 24% H 1s"], [279.9, 435.5, 4, "99% C 1s", "DFT's"]], "BEB_cross_section_Å²": {"10 eV": 0.3, "12 eV": 0.881, "15 eV": 2.21, "20 eV": 4.79, "30 eV": 8.27, "50 eV": 10.7, "70 eV": 11.0, "100 eV": 10.4, "200 eV": 7.86, "500 eV": 4.45, "1000 eV": 2.66}, "its_peak": {"eV": 64, "Å²": 11.0}, "BEB_rate_coefficient_for_Maxwellian_electrons_m³_per_s": {"kT = 2 eV": 4.6e-16, "kT = 3 eV": 3.2e-15, "kT = 5 eV": 1.8e-14, "kT = 10 eV": 8.5e-14}, "agreement": "Its first level, at 8.82 eV, is within 1% of ωB97M-V's vertical ionisation energy. Its peak is 8% above that on Hartree–Fock's levels, and its rate at kT = 3 eV is 6% above theirs."}, "in_ωB97M-V": {"dipole_moment_D": 1.48, "mean_polarisability_Å³": 8.38}, "atoms_in_ωB97X-D3(BJ)_Å": "Se 0.000 0.000 0.000; H -1.443 -0.246 0.022; C -0.423 -0.282 -2.866; C 0.027 0.719 -1.814; H -0.355 0.157 -3.866; H 0.196 -1.181 -2.838; H -1.460 -0.583 -2.699; H -0.578 1.625 -1.831; H 1.067 1.015 -1.969", "run_times": ["ωB97X-D3(BJ) relaxations of a neutral species, with its vibrations, and its single points in four functionals and with spin–orbit coupling, and its ions at that structure, its Hartree–Fock orbitals and its dipole in small fields, in PySCF (9 atoms): 352 s on 4 vCPUs (AMD EPYC).", "ωB97X-D3(BJ) single points of a neutral and its cation, with the neutral's Hartree–Fock orbitals and G0W0 levels, in PySCF (9 atoms): 41 s on 4 vCPUs (Intel Xeon)."]}